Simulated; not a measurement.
{"formula": "CsRb2Ca2F7", "space_group": "I4/mmm", "property": "refractive index and optical absorption", "method": {"name": "r²SCAN by independent particles, moved to HSE06's gap, without excitons, local fields, phonons or spin–orbit coupling", "program": "dft", "known_error": "In our tests on 54 crystals with direct gaps over 1.2 eV, it missed the refractive index measured below the gap by 3% on average, while Abbe numbers were about a quarter too high, and absorption near the edge was often only half the measured."}, "notes": ["The onsets rest on HSE06's gap, which is too narrow in such halides, and leave out excitons, which lower a real edge and so take back part of that error. In our tests on five, that gap lay from 1.5 eV under the measured edge of absorption to 0.3 above it.", "The remaining notes are on the crystal's structure and ground state.", "The gap of a halide in r²SCAN is typically 25 to 35% too narrow, by our tests."], "structure": {"cell": {"a": 4.469, "c": 23.048}, "sites": [["Cs", "2a", 0, 0, 0], ["Rb", "4e", 0, 0, 0.1869], ["Ca", "4e", 0, 0, 0.4009], ["F", "2b", 0, 0, 0.5], ["F", "4e", 0, 0, 0.3047], ["F", "8g", 0, 0.5, 0.0992]], "relaxed_in": "r²SCAN", "starting_structure": "a calculated one from the Alexandria database"}, "values": {"refractive_index_at_long_wavelengths": 1.45, "electronic_permittivity": 2.12, "refractive_index_at_589_nm": 1.46, "birefringence_at_long_wavelengths": 0.003, "birefringence_at_589_nm": 0.003, "abbe_number": 94, "onset_of_direct_absorption_at_1_per_μm_eV": 8.35, "onset_above_band_gap_eV": 0.09, "onset_of_direct_absorption_at_10_per_μm_eV": 10.0, "direct_absorption_at_589_nm_per_μm": 0, "efficiency_of_an_ideal_solar_cell_0.5_μm_thick_by_direct_absorption_percent": 0.0}, "ground_state": {"method": "r²SCAN", "program": "dft", "energy_above_hull_meV_per_atom": 4, "magnetic_order": "none"}, "notes_on_the_results": {"notes": ["Every transition is moved up by 1.25 eV, which makes the least direct gap 8.34 eV, as in HSE06. The band gap in HSE06 is 8.26 eV, and without phonons nothing is absorbed between the two.", "The transition across r²SCAN's least direct gap, at Γ, is allowed: its Kane energy 2|p|²/m is 3.52 eV, as a mean over polarisations (3.6 across c and 3.4 along c). That is summed over the 5 transitions within about 0.03 eV of the lowest.", "The polarisations' onsets lie close together: their spread, from where one reaches 1 per μm to where all do, is 0.02 eV.", "Up to 15 eV, the mean ε₂, smoothed by 0.1 eV, has a peak of 3.1 at 11.6 eV."]}, "run_times": {"this_property": ["HSE06 single point with band energies (12 atoms, 25 k-points, bands at 4 k-points): 12 s on 16 vCPUs (Intel Xeon).", "r²SCAN single point with independent-particle optics (12 atoms, 100 k-points, 50-point k-mesh for the optics, 110 bands, k·p interpolation between the k-points): 30 s on 4 vCPUs (AMD EPYC).", "r²SCAN single point with independent-particle optics (12 atoms, 100 k-points, 1 k-point for the optics, 43 empty bands): 8 s on 4 vCPUs (AMD EPYC).", "Together these used 5.7 vCPU-minutes."]}}